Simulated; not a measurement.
{"formula": "TiNbIr2", "space_group": "P4/mmm", "property": "surface energy and work function", "of": {"face": "(1 0 0)", "termination": "half a plane of Ir, with TiNb at 1.46 Å beneath it as cut"}, "method": {"name": "r²SCAN on a slab", "program": "dft", "known_error": "In our r²SCAN tests, work functions were 0.2 eV too low on average and up to 0.7 (37 faces of 16 crystals), and five elements' mean surface energies within 21% of measurement; compounds' are untested."}, "notes": ["The surface stress is rough: in our test on one face of a metal, it went from 0.8 to 1.9 N/m with the mesh and the thickness.", "The cut leaves half of one plane on each side, and a face that ends in a whole plane can have very different values.", "The slab is bare and stoichiometric. A learned potential (PET-OMat) chose its cut and starting positions, from which r²SCAN relaxed it. A reconstruction may have been missed, and no other thickness was tried.", "The values leave out spin–orbit coupling."], "values": {"surface_energy_J_per_m2": 2.65, "work_function_eV": 4.2, "tensile_surface_stress_averaged_over_directions_N_per_m": 2.9, "outer_atoms_move_out_from_slab_middle_A": {"Ir": -0.25}}, "structure": {"cell": {"a": 2.921, "c": 7.204}, "sites": [["Ti", "1a", 0, 0, 0], ["Nb", "1b", 0, 0, 0.5], ["Ir", "2h", 0.5, 0.5, 0.2239]], "relaxed_in": "r²SCAN", "starting_structure": "a calculated one from the Open Quantum Materials Database", "slab": {"atoms": 20, "thickness_A": 14.6, "surface_cell": {"a": 2.92, "b": 7.2, "gamma": 90.0}}}, "ground_state": {"method": "r²SCAN", "program": "dft", "energy_above_hull_meV_per_atom": 0, "magnetic_order": "none"}, "notes_on_the_results": {"notes": ["The cut breaks 19.0 Nb–Ir (2.87 Å), 19.0 Ti–Ir (2.62 Å), 9.5 Ir–Ir (2.92 Å), 4.8 Nb–Nb (2.92 Å) and 4.8 Ti–Ti (2.92 Å) bonds per nm², for the two new faces together.", "Another cut of this face gives 2.86 J/m², as the mean of its two sides."]}, "run_times": {"this_property": ["The learned potential PET-OMat, first guess at the structure, which DFT may not use (4 atoms): 7 s on 4 vCPUs (Intel Xeon).", "The learned potential PET-OMat, screening and relaxations of candidate slabs, 3 runs (at most 112 atoms): from 17 s (1 face) to 2.4 min (14 faces) on 16 vCPUs (AMD EPYC), summing to 3.1 min.", "r²SCAN relaxation in a fixed cell, 2 runs (cell with vacuum): 42 s (8 atoms, 169 k-points, 6 steps) and 2.8 min (28 atoms, 52 k-points, 5 steps) on 4 vCPUs (Intel Xeon).", "r²SCAN relaxation in a fixed cell, 3 runs (cell with vacuum): from 21 s (16 atoms, 81 k-points, 4 steps) to 63 s (20 atoms, 65 k-points, 5 steps) on 16 vCPUs (Intel Xeon), summing to 1.8 min.", "r²SCAN single point, 6 runs: from 24 s (4 atoms, 3,249 k-points) to 4.6 min (28 atoms, 114 k-points, cell with vacuum) on 4 vCPUs (Intel Xeon), summing to 7.9 min.", "r²SCAN single point, 3 runs (cell with vacuum): from 32 s to 45 s (both of those: 20 atoms, 152 k-points) on 16 vCPUs, summing to 1.9 min.", "Together these used 2.6 vCPU-hours.", "These runs were for 5 cuts of its faces together."]}}